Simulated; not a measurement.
{"formula": "CrGa2Sb2", "space_group": "Ibam", "property": "band gap", "method": {"name": "HSE06, without phonons or spin–orbit coupling", "program": "dft", "known_error": "In our tests HSE06 closed several narrow gaps, of up to 0.3 eV, and an optical one of 0.75 eV. A zero can also be false where the real crystal has a lower symmetry."}, "notes": ["The run keeps the crystal's symmetry, so it could miss a gap that needs orbitals or charges to order.", "The remaining notes are on the crystal's structure and ground state.", "r²SCAN puts the magnetic metals Cr, Fe and Co too low in energy beside many of their compounds, so one that has been made can seem unstable, most of all where that element is among its competing phases.", "A non-collinear magnetic order, of which none was calculated, may be lower.", "r²SCAN can give a metal moments that are too large, or that the real one lacks, and can choose the wrong order."], "caution": "Some of these results are doubtful; see the notes after them.", "values": {"band_gap_eV": 0.0}, "structure": {"cell": {"a": 5.974, "b": 11.808, "c": 5.889}, "sites": [["Cr", "4a", 0, 0, 0.25], ["Ga", "8j", 0.2303, 0.371, 0], ["Sb", "8j", 0.2262, 0.6381, 0]], "relaxed_in": "r²SCAN", "starting_structure": "a calculated one from the Open Quantum Materials Database"}, "ground_state": {"method": "r²SCAN", "program": "dft", "energy_above_hull_meV_per_atom": 117, "band_gap_eV": 0.0, "band_gap_with_spin_orbit_eV": 0.0, "magnetic_order": "antiferromagnetic"}, "notes_on_the_results": {"notes": ["HSE06's result is from a start with a U on the d or f orbitals (but none in the result), which ends 29 meV per atom below the usual start, with no atom moved.", "The moments change markedly in HSE06: one on Cr is 3.35 μB, against 2.38 μB in r²SCAN."]}, "run_times": {"this_property": ["HSE06 single point with band energies, 2 runs (20 atoms, 75 k-points, bands at 10 k-points, spin-polarised): 15 to 16 min each on 32 vCPUs (AMD EPYC).", "HSE06 single point (20 atoms, 75 k-points, spin-polarised): 6.1 min on 32 vCPUs (AMD EPYC).", "Together these used 20 vCPU-hours."]}}